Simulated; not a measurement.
{"formula": "V6CrAl2", "space_group": "P-3m1", "property": "relaxed structure and formation energy", "method": {"name": "r²SCAN", "program": "dft", "known_error": "On magnetic metals in our tests, it missed measured formation enthalpies by 0.08 eV per atom and volumes by 2% on average. Its competing phases and elements may have used any of our builds. Put on one zero, their energies agreed within 0.13 meV per atom in nine of ten, but about one magnetic run in fifty ended in another state."}, "notes": ["A learned potential took the relaxation's first steps, and DFT finished it. No distortion of lower symmetry was looked for, except any that an order of spins or orbitals brings, so the crystal may be unstable against one.", "The hull is built from a list of measured and predicted phases of these elements, in the same method. Most of those were relaxed by a learned potential and then loosely by DFT, which in a few left the potential's cell as it was.", "In our tests the cohesive energies of 22 transition metals missed by 0.4 eV per atom on average, and a compound carries its elements' errors in proportion.", "The states at the Fermi level are averaged over about 0.1 eV.", "A label such as V1 counts that element's sites, in the structure's order.", "The formation energy is relative to bcc V, antiferromagnetic bcc Cr and fcc Al.", "Our list of phases has no other structure of this formula, so none was compared.", "r²SCAN puts the magnetic metals Cr, Fe and Co too low in energy beside many of their compounds, so one that has been made can seem unstable, most of all where that element is among its competing phases. In our tests, the formation energies of CoSb, Co₂P, Zr₂Co, HfCo₂, FeGe, FeSi and Cr₃Si lay about 0.1 to 0.2 eV per atom above measured ones, but those of Pt's alloys with Cr or Fe (CrPt₃, FePt, FePt₃ and Fe₃Pt) lay about as far below.", "r²SCAN can give a metal moments that are too large, or that the real one lacks, and can choose the wrong order."], "caution": "Some of these results are doubtful; see the notes after them.", "structure": {"cell": {"a": 4.262, "c": 7.785}, "sites": [["V", "2c", 0, 0, 0.3138], ["V", "2d", "1/3", "2/3", 0.1027], ["V", "2d", "1/3", "2/3", 0.7793], ["Cr", "1a", 0, 0, 0], ["Al", "2d", "1/3", "2/3", 0.4383]], "relaxed_in": "r²SCAN", "before_relaxation": {"source": "a calculated one from the Alexandria database", "space_group": "P-3m1", "cell": {"a": 4.256, "c": 7.803}, "sites": [["V", "2c", 0, 0, 0.3087], ["V", "2d", "1/3", "2/3", 0.103], ["V", "2d", "1/3", "2/3", 0.7787], ["Cr", "1a", 0, 0, 0], ["Al", "2d", "1/3", "2/3", 0.4384]]}}, "values": {"formation_energy_eV_per_atom": -0.088, "energy_above_hull_meV_per_atom": 159, "cohesive_energy_eV_per_atom": 4.39, "band_gap_eV": 0.0, "states_at_fermi_level_per_eV_per_atom": 0.84, "unenhanced_sommerfeld_coefficient_mJ_per_K2_per_mol_of_atoms": 1.99, "density_g_per_cm3": 5.58, "volume_Å3_per_atom": 13.6, "magnetic_order": "antiferromagnetic", "kind_of_order_is_decided_in_this_method": true, "net_moment_μB_per_formula_unit": 0.0, "dimensions_of_bonding": 3, "is_polar": false, "nearest_neighbours_Å": {"V–Cr": 2.44, "V–V": 2.52, "V–Al": 2.61}, "neighbours": {"V1": "1 Cr at 2.44 Å, 7 V (3 at 2.57, 1 at 2.90 and 3 at 2.96 Å) and 6 Al (3 at 2.64 and 3 at 3.13 Å)", "V2": "10 V at 2.52 to 2.96 Å, 3 Cr at 2.59 Å and 1 Al at 2.61 Å", "V3": "7 V (1 at 2.52, 3 at 2.57 and 3 at 2.63 Å), 4 Al (1 at 2.65 and 3 at 2.99 Å) and 3 Cr at 3.00 Å", "Cr": "14 V (2 at 2.44, 6 at 2.59 and 6 at 3.00 Å)", "Al": "11 V (5 at 2.61 to 2.65 and 6 at 2.99 to 3.13 Å) and 3 Al at 2.64 Å"}, "lowest_mixture_of_other_formulas": [{"formula": "V3Al", "space_group": "Fm-3m", "share_of_atoms": 0.889, "formation_energy_eV_per_atom": -0.278, "structure_is_from": "our own calculations"}, {"formula": "Cr", "share_of_atoms": 0.111}], "energy_above_that_mixture_meV_per_atom": 159}, "notes_on_the_results": {"notes": ["In its magnetic order, a distortion strains the crystal by up to 2.0% and shifts atoms by up to 0.07 Å, which is averaged out in the structure that is given."]}, "run_times": {"relaxation_and_ground_state": ["The learned potential PET-OMat, first guess at the structure, which DFT may not use (9 atoms): 10 s on 4 vCPUs (AMD EPYC).", "r²SCAN single point, 2 runs (9 atoms, spin-polarised): 26 s (108 k-points) and 80 s (375 k-points, light settings) on 4 vCPUs (AMD EPYC).", "r²SCAN relaxation, 5 runs (spin-polarised): from 14 s (9 atoms, 375 k-points, 7 steps) to 52 s (18 atoms, 160 k-points, 10 steps) on 16 vCPUs (AMD EPYC), summing to 2.1 min.", "r²SCAN single point, 41 runs (9 atoms, light settings): from 8 s (405 k-points) to 46 s (405 k-points, spin-polarised) on 4 vCPUs, summing to 19 min.", "r²SCAN single point, 26 runs (spin-polarised): from 6 s (18 atoms, 225 k-points, light settings) to 49 s (18 atoms, 576 k-points) on 16 vCPUs, summing to 7.7 min.", "r²SCAN single point with band energies (18 atoms, 384 k-points, bands at 282 k-points, spin-polarised): 60 s on 16 vCPUs (AMD EPYC).", "Together these used 4.3 vCPU-hours."]}}